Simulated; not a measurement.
{"formula": "YNi5Sn2", "space_group": "Immm", "property": "relaxed structure and formation energy", "method": {"name": "r²SCAN", "program": "dft", "known_error": "On alloys and other crystals with few anions or none in our tests, it missed measured formation enthalpies by 0.05 eV per atom and volumes by 1.5% on average. Its competing phases and elements may have used any of our builds. Put on one zero, their energies agreed within 0.13 meV per atom in nine of ten, but about one magnetic run in fifty ended in another state."}, "notes": ["DFT took every step of the relaxation. No distortion of lower symmetry was looked for, except any that an order of spins or orbitals brings, so the crystal may be unstable against one.", "The values with spin–orbit coupling rest on a further run, with no atom moved. All the others leave it out.", "The hull is built from a list of measured and predicted phases of these elements, in the same method. Most of those were relaxed by a learned potential and then loosely by DFT, which in a few left the potential's cell as it was.", "In our tests the cohesive energies of 22 transition metals missed by 0.4 eV per atom on average, and a compound carries its elements' errors in proportion.", "The states at the Fermi level are averaged over about 0.1 eV.", "A label such as Ni1 counts that element's sites, in the structure's order.", "The formation energy is relative to hcp Y (ferromagnetic in r²SCAN, unlike the real metal; the moments lower that metal by about 40 meV per Y atom), ferromagnetic fcc Ni and grey Sn.", "Our list of phases has no other structure of this formula, so none was compared.", "r²SCAN puts grey tin, the reference for Sn, about 0.1 eV per atom too far below white tin, the metal (against the real difference in Mehl et al., arXiv:2010.07168). So a metal's formation energy can be about 0.1 eV too high for each Sn atom, as our fit to measured intermetallics also finds, with a wide scatter. That changes its energy above the hull only where elemental Sn is a competing phase."], "caution": "Some of these results are doubtful; see the notes after them.", "values": {"formation_energy_eV_per_atom": -0.215, "energy_above_hull_meV_per_atom": 132, "cohesive_energy_eV_per_atom": 4.45, "band_gap_eV": 0.0, "states_at_fermi_level_per_eV_per_atom": 0.81, "unenhanced_sommerfeld_coefficient_mJ_per_K2_per_mol_of_atoms": 1.91, "density_g_per_cm3": 8.13, "volume_Å3_per_atom": 15.82, "magnetic_order": "none", "formation_energy_with_spin_orbit_eV_per_atom": -0.215, "band_gap_with_spin_orbit_eV": 0.0, "states_at_fermi_level_with_spin_orbit_per_eV_per_atom": 0.81, "dimensions_of_bonding": 3, "is_polar": false, "nearest_neighbours_Å": {"Ni–Ni": 2.39, "Ni–Sn": 2.52, "Y–Ni": 2.99}, "neighbours": {"Y": "10 Ni (8 at 2.99 and 2 at 3.21 Å) and 4 Sn at 3.30 Å", "Ni1": "8 Ni at 2.52 Å, 2 Sn at 2.56 Å and 2 Y at 3.21 Å [cuboctahedron]", "Ni2": "4 Ni (1 at 2.39, 1 at 2.41 and 2 at 2.52 Å), 3 Sn (1 at 2.52 and 2 at 2.61 Å) and 2 Y at 2.99 Å", "Sn": "7 Ni (2 at 2.52, 1 at 2.56 and 4 at 2.61 Å) and 2 Y at 3.30 Å"}, "shortest_distances_of_other_pairs_Å": {"Sn–Sn": 3.72, "Y–Y": 3.73}, "lowest_mixture_of_other_formulas": [{"formula": "YNi5Sn", "space_group": "P6_3/mmc", "share_of_atoms": 0.547, "formation_energy_eV_per_atom": -0.329, "structure_is_by_analogy": true}, {"formula": "Ni3Sn2", "space_group": "Pnma", "share_of_atoms": 0.312, "formation_energy_eV_per_atom": -0.215, "structure_is_from": "the Materials Project"}, {"formula": "YNiSn", "space_group": "Pnma", "share_of_atoms": 0.141, "formation_energy_eV_per_atom": -0.708, "structure_is_from": "the Materials Project"}], "energy_above_that_mixture_meV_per_atom": 132, "lower_form_from_a_second_start": {"space_group": "Immm", "cell": {"a": 4.007, "b": 5.396, "c": 11.576}, "sites": [["Y", "2a", 0, 0, 0], ["Ni", "2d", 0.5, 0, 0.5], ["Ni", "8l", 0, 0.2179, 0.3939], ["Sn", "4j", 0.5, 0, 0.2796]]}}, "structure": {"cell": {"a": 3.731, "b": 6.427, "c": 10.558}, "sites": [["Y", "2a", 0, 0, 0], ["Ni", "2d", 0.5, 0, 0.5], ["Ni", "8l", 0, 0.1877, 0.3866], ["Sn", "4j", 0.5, 0, 0.2576]], "relaxed_in": "r²SCAN", "before_relaxation": {"source": "a calculated one from the Alexandria database", "space_group": "Immm", "cell": {"a": 3.717, "b": 6.454, "c": 10.841}, "sites": [["Y", "2a", 0, 0, 0], ["Ni", "2d", 0.5, 0, 0.5], ["Ni", "8l", 0, 0.1907, 0.3876], ["Sn", "4j", 0.5, 0, 0.2583]]}}, "notes_on_the_results": {"notes": ["Started from a learned potential's guess instead, DFT relaxes the crystal into another form, with space group Immm and 15.64 Å³ per atom, which is 16 meV per atom lower, and which the energy above the hull doesn't count.", "Neighbours in that form: Y has 10 Ni (2 at 2.70 and 8 at 2.80 Å). Ni1 has 2 Sn at 2.55 Å, 8 Ni at 2.63 Å and 2 Y at 2.70 Å. Ni2 has 5 Ni (4 at 2.35 to 2.63 and 1 at 3.04 Å), 3 Sn (1 at 2.52 and 2 at 2.67 Å) and 2 Y at 2.80 Å. Sn has 7 Ni (2 at 2.52, 1 at 2.55 and 4 at 2.67 Å). The shortest Sn–Sn distance is 3.43 Å and Y–Sn 3.71 Å.", "The other values and the later notes are of the crystal, and not of that form.", "No lower state came from starting with parallel or opposed spins."]}, "run_times": {"relaxation_and_ground_state": ["The learned potential PET-OMat, first guess at the structure, which DFT may not use (8 atoms): 9 s on 4 vCPUs (Intel Xeon).", "r²SCAN single point, 15 runs (8 atoms): from 10 s (243 k-points, light settings) to 31 s (240 k-points, spin-polarised, light settings) on 4 vCPUs (Intel Xeon), summing to 5.8 min.", "r²SCAN single point (16 atoms, 120 k-points, spin-polarised, light settings): 18 s on 16 vCPUs (Intel Xeon).", "r²SCAN relaxation, 2 runs (8 atoms, 4 steps): 7 s (320 k-points) and 17 s (300 k-points) on 16 vCPUs (Intel Xeon).", "r²SCAN relaxation (8 atoms, 120 k-points, 5 steps): 22 s on 4 vCPUs (Intel Xeon).", "r²SCAN single point with band energies (8 atoms, 432 k-points, bands at 281 k-points): 12 s on 16 vCPUs (Intel Xeon).", "r²SCAN single point with density of states (8 atoms, 135 k-points, 1,080-point k-mesh for the density of states): 32 s on 4 vCPUs (Intel Xeon).", "r²SCAN+SOC single point with density of states (8 atoms, 135 k-points, 1,080-point k-mesh for the density of states): 40 s on 16 vCPUs (Intel Xeon).", "Together these used 52 vCPU-minutes."]}}